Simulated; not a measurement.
{"compound": "Bi(C15H39N4Si3)", "formula": "C15H39BiN4Si3", "g_per_mol": 568.7, "ligands_with_charges_guessed_from_their_bond_lengths": {"C15H39N4Si3": "C[Si](C)(C)[N-]CCN(CC[N-][Si](C)(C)C)CC[N-][Si](C)(C)C, bound by 3 N"}, "crystal": "The start is a measured structure (at 193 K, Pavel L. Shutov et al., 2002, doi:10.1021/ic0257423; COD 4318862). As it's used here, it's in R-3 and is made of molecules, with 2 C15H39BiN4Si3 in a primitive cell.", "method": "Plane-wave PAW DFT in VASP 6.6.1, at 520 eV, without spin–orbit coupling. rev-vdW-DF2 relaxed the crystal, with its cell and in its starting symmetry unless a mode at Γ proved clearly unstable, and the free molecule. r²SCAN-D4, r²SCAN+rVV10 and, in all but the dearest crystals, PBE0-D4 are single points on those structures. The compound is taken to stay this crystal and to evaporate whole: melting, other crystal forms, the loss of a ligand and decomposition weren't calculated, so a value doesn't show that it can be sublimed. Each molecule is in a cube that keeps it over 9 Å from its images, with a dipole correction. The crystal's k-mesh is 2×2×2 for its energies, in a primitive cell of 10.6×10.6×10.6 Å, and repeats over at least 10.5 Å for its relaxation. PBE0's exact exchange is cut off at 7 Å in both phases. No larger or smaller molecule was tried in the vapour. Every method shares rev-vdW-DF2's harmonic vibrations. The crystal has no thermal expansion or disorder, which overstates the entropy of sublimation and the pressure. The gas is ideal, with one conformer and any mirror image. Above its melting point the real pressure is the liquid's, which is lower. The vibrations come from finite differences, of 0.007 Å in the gas and 0.007 Å in the crystal, in a cell of 124 atoms at one k-point, with Phonopy and no dipole–dipole correction. Imaginary modes count as real, and none as under 8 cm⁻¹. By our own approximation, each group that can turn has a weak further spring, so that its entropy tends to a free rotor's and doesn't grow without limit.", "known_errors": ["In a check against measurements, rev-vdW-DF2 met our marks for enthalpies and temperatures, but missed our mark for changes between like compounds. They're mostly halides, carbonyls, cyclopentadienyls and β-diketonates, with no amide or alkoxide. Some vibrations, single points and gases' shapes were redone after its first scores.", "On 69 measured crystals the enthalpy's mean error was 13% in rev-vdW-DF2, 13% in r²SCAN-D4, 19% in r²SCAN+rVV10 and 11% in PBE0-D4, with biases of +8%, +3%, +17% and +3%. Part of that is the measurements', as two of one compound differ by 13% on average, in the 39 that have several. In rev-vdW-DF2 the change between 92 like pairs was off by 14 kJ/mol (81% of its mean size), with the right sign in 40 of the 53 changes of 10 kJ/mol or more.", "On 29, the kelvins at which a measured pressure is reached were off by 8%, 12%, 8% and 12%, in that order of methods, and the pressures by a mean 1.0, 1.6, 1.0 and 1.7 powers of ten. For the 16 metal-organics, hypothetical packings included, log10 of the calculated pressure over the measured one averaged +1.2, +1.9, +0.1 and +2.4, and 9 M(acac)3's entropies of sublimation were 12 to 20% too high, which r²SCAN+rVV10's high enthalpies offset.", "Hypothetical packings were off by 24% in 25 enthalpies and 15% in 6 temperatures, in rev-vdW-DF2. The worst temperature, ZrBr4's, was off by -44%.", "A second DFT program, our DFT code, repeated 44 early crystals' static energies on the same structures. It differed by a mean 1.5% in r²SCAN+rVV10, but was always lower in rev-vdW-DF2: by 4 to 7% for compounds with carbon, and by up to 18% for halides.", "In small crystals, 680 eV (six tested) or finer grids (five) moved the static energies by 0.6% at most. Another 3 Å on the least vacuum and the mesh's least repeat (eleven) moved them by up to 0.3%, or 2% in SbI3. A larger cell for the vibrations moved six crystals' entropies by up to 1.6%, and their lowest optical modes by up to 7%, but in 39 whose first cell had forces of over 0.04 eV/Å it moved the entropy by up to 6%, and in 17 of those a low mode by 10 to 58%. ", "For a random 30 early molecules of over 35 atoms, a longer search of the gas's shapes, from another seed, gained at most 0.6 kJ/mol (0.3% of the static energy). "], "spin": {"net_unpaired_electrons": "0", "about": "No other spin of the crystal's own molecule was calculated."}, "sublimation": [{"change": "Bi(C15H39N4Si3), crystal → Bi(C15H39N4Si3), gas", "static_energy_kJ_per_mol": {"rev-vdW-DF2": 140.4, "r²SCAN-D4": 126.9, "r²SCAN+rVV10": 143.3, "PBE0-D4": 124.2, "range": "19.1 kJ/mol, 14% of their mean size"}, "enthalpy_at_298_K_kJ_per_mol": {"rev-vdW-DF2": 136.5, "r²SCAN-D4": 123.0, "r²SCAN+rVV10": 139.5, "PBE0-D4": 120.4, "range": "19.1 kJ/mol, 15% of their mean size"}, "entropy_at_298_K_and_1_bar_J_per_mol_K": 268, "zero_point_change_kJ_per_mol": -3.8}], "vapour_pressure_over_the_crystal": {"°C": [25, 100, 150, 200], "log10_Pa": {"r²SCAN-D4": [-2.5, 1.8, 3.8, 5.3], "r²SCAN+rVV10": [-5.4, -0.5, 1.8, 3.5], "PBE0-D4": [4.1, 5.6]}, "K_at_which_it_is_133_Pa_(1_Torr)": {"rev-vdW-DF2": 423, "r²SCAN-D4": 381, "r²SCAN+rVV10": 433, "PBE0-D4": 373, "range": "60 K, 15% of their mean size"}}, "parts_of_the_first_static_energy_kJ_per_mol": {"parting_the_rigid_molecules_in_rev-vdW-DF2": 145.3, "their_relaxing_in_the_gas_in_rev-vdW-DF2": -4.9, "the_D4_term_of_r²SCAN-D4": 93.0, "the_D4_term_of_PBE0-D4": 149.0}, "in_rev-vdW-DF2": {"mean_bonds_Å": {"measured": {"Bi–N": 2.165}, "relaxed_crystal": {"Bi–N": 2.221}, "gas": {"Bi–N": 2.214}}, "crystal": {"density_g_per_cm3": 1.65, "short_contacts_between_molecules_Å": {"H···H": 2.27, "C···H": 3.0, "C···C": 3.66}, "lowest_optical_modes_at_Γ_cm-1": "28 34 34 39 42 42 43 48 50 50 60 65", "space_group": "R-3", "hall_symbol": "-R 3", "cell_Å_and_degrees": [16.072, 16.072, 15.35, 90.0, 90.0, 120.0], "fractional_sites": "Bi 0.0000 0.0000 0.3459; Si 0.8150 0.0487 0.3253; N 0.0000 0.0000 0.1586; N 0.9289 0.0766 0.2912; C 0.9526 0.0545 0.1355; C 0.9657 0.1253 0.2083; C 0.8130 0.1618 0.3555; C 0.7798 0.9641 0.4205; C 0.3874 0.3199 0.5717; H 0.8752 0.0036 0.1275; H 0.6471 0.4263 0.4059; H 0.0431 0.1801 0.2134; H 0.9289 0.1651 0.1883; H 0.8449 0.2160 0.3032; H 0.8539 0.1941 0.4156; H 0.7387 0.1467 0.3653; H 0.8268 0.9956 0.4777; H 0.7790 0.8973 0.4023; H 0.7063 0.9438 0.4410; H 0.4032 0.3635 0.5120; H 0.3166 0.3055 0.5957; H 0.3804 0.2505 0.5530"}, "gas": {"Bi(C15H39N4Si3)": {"search": "The learned potential OrbMol-v2 relaxed 24 shaken starts, with any groups turned, and no other isomer tried. DFT relaxed the shape that it has in the crystal's start, and the potential's lowest. They ended within 0.3 kJ/mol.", "ligand_atoms_at_bonding_distance": "Bi has 3 N", "dipole_D": 1.12, "symmetry_within_0.3_Å": {"symmetry_number": 3, "is_chiral": true}, "lowest_modes_cm-1": "19 20 20 30 30 37 71 78 78 81 107 107", "structure_Å": "Bi 0.374 -0.286 -0.284; Si -0.795 -3.075 1.362; Si -1.227 0.812 -3.126; Si 2.748 1.707 1.214; N -1.597 1.221 1.211; N -0.392 -1.393 1.474; N -1.400 0.239 -1.500; N 1.174 1.626 0.495; C -1.977 0.315 2.293; C -2.652 1.475 0.233; C -0.868 2.411 1.643; C -0.806 -0.617 2.631; C -2.677 0.356 -0.814; C 0.245 2.736 0.639; C 0.133 -4.070 2.666; C -0.314 -3.694 -0.352; C -2.643 -3.377 1.613; C -2.238 -0.245 -4.315; C 0.593 0.721 -3.605; C -1.807 2.601 -3.310; C 3.802 3.017 0.362; C 3.578 0.025 1.032; C 2.664 2.140 3.051; H -2.823 -0.302 1.952; H -2.309 0.879 3.191; H -2.431 2.424 -0.281; H -3.642 1.579 0.727; H -0.403 2.202 2.619; H -1.552 3.277 1.772; H 0.035 -0.008 3.023; H -1.117 -1.275 3.466; H -2.947 -0.597 -0.315; H -3.498 0.565 -1.528; H -0.216 2.997 -0.336; H 0.765 3.653 0.981; H -0.096 -3.711 3.683; H 1.222 -3.984 2.522; H -0.134 -5.138 2.626; H 0.766 -3.599 -0.547; H -0.858 -3.167 -1.153; H -0.567 -4.764 -0.436; H -2.992 -2.980 2.581; H -2.874 -4.455 1.601; H -3.237 -2.896 0.819; H -3.307 -0.244 -4.044; H -1.892 -1.291 -4.298; H -2.161 0.125 -5.351; H 0.986 -0.308 -3.574; H 1.226 1.353 -2.960; H 0.716 1.085 -4.639; H -2.854 2.725 -2.987; H -1.750 2.931 -4.360; H -1.187 3.285 -2.708; H 3.330 4.012 0.416; H 3.941 2.774 -0.704; H 4.798 3.100 0.826; H 3.711 -0.269 -0.022; H 3.018 -0.774 1.546; H 4.581 0.064 1.487; H 2.134 3.092 3.221; H 3.675 2.249 3.480; H 2.139 1.357 3.622"}}}, "run_times": ["r²SCAN single point on a molecule, to choose its spin, in VASP (62 atoms): 70 s on 16 vCPUs (Intel Xeon).", "rev-vdW-DF2 relaxation of a crystal and its cell in VASP (124 atoms): 381 s on 16 vCPUs (AMD EPYC).", "rev-vdW-DF2 force constants of a crystal by finite differences in VASP (124 atoms): 2,715 s on 16 vCPUs (AMD EPYC).", "phonons and free energies from the force constants, in Phonopy (124 atoms): 5 s on 4 vCPUs (Intel Xeon).", "single points on a crystal, up to r²SCAN+rVV10, in VASP (124 atoms): 452 s on 16 vCPUs (AMD EPYC).", "single points on a crystal, up to PBE0, in VASP (124 atoms): 2,285 s on 16 vCPUs (AMD EPYC).", "rev-vdW-DF2 single point on a molecule in its crystal's shape, in VASP (62 atoms): 199 s on 16 vCPUs (AMD EPYC).", "a search of a molecule's shapes, with the learned potential OrbMol-v2 (62 atoms): 90 s on 8 vCPUs (Intel Xeon).", "rev-vdW-DF2 relaxation of a molecule in VASP, 2 runs (62 atoms): 820 to 826 s each on 16 vCPUs (AMD EPYC).", "rev-vdW-DF2 force constants of a molecule by finite differences in VASP, 5 runs (62 atoms): 1,556 to 3,121 s each on 16 vCPUs (AMD EPYC, Intel Xeon).", "single points on a molecule, up to r²SCAN+rVV10, in VASP (62 atoms): 529 s on 16 vCPUs (Intel Xeon).", "single points on a molecule, up to PBE0, in VASP (62 atoms): 563 s on 16 vCPUs (AMD EPYC)."]}